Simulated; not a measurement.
{"material": "ZrO2 with Al on 12.5% of the cation sites and compensating vacancies on 3.12% of the O sites, stress-free", "series": ["Fluorite oxides with 4 Al on cation sites and 2 anion vacancies, in a cell of 32 formula units, stress-free: the host changes", "ZrO2 with 2n Al on cation sites and n anion vacancies, in a cell of 32 formula units, stress-free: the number n changes", "ZrO2 with 4 X on cation sites and 2 anion vacancies, in a cell of 32 formula units, stress-free: the element X changes", "ZrO2 with 4 Al on cation sites and 2 anion vacancies, in a cell of 32 formula units, stress-free: the dopants' arrangement changes"], "method": "Plane-wave PAW DFT in our DFT code, with static nuclei, in a neutral periodic cell of 32 formula units, Zr28Al4O62. Structures were searched with the learned potential PET-MAD, which also proposed the steps, and relaxed on r²SCAN+rVV10's forces at the k-point (¼, ¼, ¼). Values in r²SCAN, PBEsol and LDA are each relaxed again in that functional, on its own lattice, and HSE06's are single points on the r²SCAN+rVV10 structures. Energies, gaps and charges are taken on four k-points that include Γ, after a search for lower electronic states, which also tries spin in the main method, and in the others if the gap is narrow. A gap is between the last filled and the first empty level there, a defect's included. The smooth cutoff is centred at 570 eV, or 510 eV in HSE06. The cell's edges are free and its angles held, but for the monoclinic phase's own. The polar phase's long axis is a, its polar and spacer layers alternate along b, and its polar axis is c. Space groups are those of the pure oxides. Each phase was tested for a plateau by relaxing its atoms further, towards 0.001 eV/Å, and then its cell if they moved, and any fall of over 0.5 meV per formula unit was kept. The cations are in one fixed quasi-random arrangement. Coordinations are Hoppe's effective ones, with their weighted bond lengths. PET-MAD tried each compensating vacancy or guest anion on each site in turn, separately in each stress-free phase. With several such vacancies that reaches only a few of their arrangements, so a phase's lowest one may lie several to tens of meV per formula unit under the one that is given. The search for the tetragonal phase leans against forms in which Hf and Zr lose their eighth bond, and of two searches for a sevenfold phase, one that keeps it whole is preferred to one that half collapses. Two cells' levels are lined up by the mean electrostatic potential at their O atoms. There is no vibrational, surface or interface energy.", "known_errors": ["The checks against measurements give mean differences, for r²SCAN+rVV10 unless another method is named. Our marks were set beforehand. A value's is in brackets, and changes between compositions or stresses have to be within 50% of their size, with 80% going the right way.", "The polar phase's lattice constants, against measured ones of HfO2 with Ce, Y or Zr and of ZrO2: 0.6% off on 16 values (mark 1%). This met our marks.", "The HSE06 gap, against a film of Hf0.5Zr0.5O2: 6% too high on 1 value (mark 10%). This met our marks.", "The tetragonal phase's energy over the monoclinic's at 0 K, against the heats of that change in hot HfO2 and ZrO2: 28% too high on 2 values (mark 30%); the change is 98% off. This missed our marks.", "Whether the dopants with which one lab found a high remanent polarisation (Y, La, Sr, Ba, Nd, Sm and Er) favour polar over monoclinic HfO2, at 6.25%, more than those with a low one (Al, Ga, In, Mg, Co and Ni): 42 of 42 pairs go the right way. This met our marks. The order within either group wasn't tested.", "Which way HfO2's phases move with more Y, Sr, Ba, Mg or Ce, against experiment: 5 of 6 go the right way. This met our marks. The wrong one is Mg's.", "Other dopants weren't checked, nor the effects of vacancies or strain.", "VASP's r²SCAN+rVV10 differs by 6% on 23 energies (of 36 meV per formula unit on average).", "In undoped crystals, on 33 energies (of 47 meV per formula unit on average), the differences from the RPA are 6% for r²SCAN+rVV10, 33% for r²SCAN, 13% for PBEsol, 35% for LDA and 50% for HSE06.", "A doped cell's stress-free phases are searched twice, the second time harder. So a lower form may remain.", "Another quasi-random arrangement of the dopants changed 84 energies between phases by 24% on average, and 28 meV per formula unit at most."], "doubts": ["Some of these results are doubtful; see the notes after them."], "energy_over_the_polar_phase_meV_per_formula_unit": {"monoclinic (P2₁/c)": {"r²SCAN+rVV10": -13.3, "r²SCAN": -23.7, "PBEsol": -30.3, "LDA": -17.8, "HSE06": -33.3, "methods_agree_on_the_sign": "yes"}, "antipolar orthorhombic (Pbca)": {"r²SCAN+rVV10": 36.6, "r²SCAN": 43.5, "PBEsol": 33.7, "LDA": 29.3, "HSE06": 47.2, "methods_agree_on_the_sign": "yes"}, "tetragonal (P4₂/nmc)": {"r²SCAN+rVV10": -36.6, "r²SCAN": -31.8, "PBEsol": -31.6, "LDA": -40.7, "HSE06": -29.4, "methods_agree_on_the_sign": "yes"}}, "lowest_of_these": {"r²SCAN+rVV10": "tetragonal", "r²SCAN": "tetragonal", "PBEsol": "tetragonal or monoclinic (within 2 meV)", "LDA": "tetragonal", "HSE06": "monoclinic"}, "r²SCAN+rVV10_over_the_polar_phase_in_two_other_quasi_random_arrangements_searched_once_meV_per_formula_unit": ["no polar phase was found", "no polar phase was found"], "changes": {"from": "ZrO2, stress-free", "the monoclinic (P2₁/c) phase's energy over the polar phase's, in meV per formula unit": {"r²SCAN+rVV10": 20.9, "r²SCAN": 26.7, "PBEsol": 22.4, "LDA": 21.7, "HSE06": 29.4, "methods_agree_on_the_sign": "yes"}, "the antipolar orthorhombic (Pbca) phase's energy over the polar phase's, in meV per formula unit": {"r²SCAN+rVV10": 50.4, "r²SCAN": 53.5, "PBEsol": 44.9, "LDA": 42.5, "HSE06": 54.6, "methods_agree_on_the_sign": "yes"}, "the tetragonal (P4₂/nmc) phase's energy over the polar phase's, in meV per formula unit": {"r²SCAN+rVV10": -63.4, "r²SCAN": -62.2, "PBEsol": -57.6, "LDA": -50.8, "HSE06": -61.1, "methods_agree_on_the_sign": "yes"}, "the polar phase's gap, in eV": {"r²SCAN+rVV10": -0.16, "r²SCAN": -0.12, "PBEsol": -0.11, "LDA": -0.15, "HSE06": -0.15, "methods_agree_on_the_sign": "yes"}, "the polar phase's last filled and first empty levels, in eV": {"HSE06": [0.06, -0.09]}}, "phases": {"polar orthorhombic (Pca2₁)": {"search": "PET-MAD relaxed 379 starts, of which 133 kept this phase, and r²SCAN+rVV10 refined 9.", "r²SCAN+rVV10": {"a_b_c_A": [5.243, 5.027, 5.06], "volume_per_cation_site_A3": 33.34, "by_element": {"Al": {"coordination": 5.1, "bond_A": 1.892, "bader_charge_e": 2.59}, "Zr": {"coordination": 6.3, "bond_A": 2.128, "bader_charge_e": 2.68}, "O": {"coordination": 3.1, "bond_A": 2.089, "bader_charge_e": -1.38}}, "mean_anion_shifts_from_fluorite_A": {"tetragonal_along_a": 0.348, "polar_along_c": 0.171, "antipolar_along_c": 0.238}, "rms_shift_from_the_pure_phase_A": 0.33}, "r²SCAN": {"a_b_c_A": [5.267, 5.037, 5.073]}, "PBEsol": {"a_b_c_A": [5.225, 5.019, 5.049]}, "LDA": {"a_b_c_A": [5.17, 4.984, 5.01]}, "gap_eV": {"r²SCAN+rVV10": 4.24, "r²SCAN": 4.28, "PBEsol": 3.76, "LDA": 3.75, "HSE06": 5.37}, "lowest_sites_found": [{"what": "anion vacancy", "bonded_sites": ["Al", "Zr", "Zr"], "nearest_dopant_A": 2.1, "nearest_vacancy_A": 3.0}, {"what": "anion vacancy", "bonded_sites": ["Al", "Zr", "Zr"], "nearest_dopant_A": 2.1, "nearest_vacancy_A": 3.0}]}, "monoclinic (P2₁/c)": {"search": "PET-MAD relaxed 187 starts, of which 179 kept this phase, and r²SCAN+rVV10 refined 18.", "r²SCAN+rVV10": {"a_b_c_A": [5.256, 5.068, 5.185], "angles_deg": [90.0, 90.0, 98.9], "volume_per_cation_site_A3": 34.11, "by_element": {"Al": {"coordination": 5.3, "bond_A": 1.915, "bader_charge_e": 2.6}, "Zr": {"coordination": 6.5, "bond_A": 2.128, "bader_charge_e": 2.67}, "O": {"coordination": 3.2, "bond_A": 2.096, "bader_charge_e": -1.37}}}, "r²SCAN": {"a_b_c_A": [5.281, 5.088, 5.19], "angles_deg": [90.0, 90.0, 99.0]}, "PBEsol": {"a_b_c_A": [5.254, 5.066, 5.175], "angles_deg": [90.0, 90.0, 99.2]}, "LDA": {"a_b_c_A": [5.203, 5.022, 5.14], "angles_deg": [90.0, 90.0, 99.1]}, "gap_eV": {"r²SCAN+rVV10": 4.17, "r²SCAN": 4.17, "PBEsol": 3.63, "LDA": 3.65, "HSE06": 5.26}, "last_filled_and_first_empty_levels'_shifts_from_the_polar_phase_eV": {"HSE06": [-0.02, -0.13]}, "lowest_sites_found": [{"what": "anion vacancy", "bonded_sites": ["Al", "Zr", "Zr"], "nearest_dopant_A": 2.1, "nearest_vacancy_A": 5.3}, {"what": "anion vacancy", "bonded_sites": ["Al", "Zr", "Zr", "Zr"], "nearest_dopant_A": 2.2, "nearest_vacancy_A": 5.3}]}, "antipolar orthorhombic (Pbca)": {"search": "PET-MAD relaxed 235 starts, of which 174 kept this phase, and r²SCAN+rVV10 refined 17.", "r²SCAN+rVV10": {"a_b_c_A": [5.178, 5.014, 5.064], "volume_per_cation_site_A3": 32.87, "by_element": {"Al": {"coordination": 5.1, "bond_A": 1.911, "bader_charge_e": 2.59}, "Zr": {"coordination": 6.6, "bond_A": 2.14, "bader_charge_e": 2.68}, "O": {"coordination": 3.2, "bond_A": 2.103, "bader_charge_e": -1.38}}}, "r²SCAN": {"a_b_c_A": [5.19, 5.027, 5.077]}, "PBEsol": {"a_b_c_A": [5.169, 5.006, 5.052]}, "LDA": {"a_b_c_A": [5.128, 4.97, 5.012]}, "gap_eV": {"r²SCAN+rVV10": 3.98, "r²SCAN": 4.0, "PBEsol": 3.55, "LDA": 3.55, "HSE06": 5.11}, "last_filled_and_first_empty_levels'_shifts_from_the_polar_phase_eV": {"HSE06": [0.04, -0.22]}, "lowest_sites_found": [{"what": "anion vacancy", "bonded_sites": ["Al", "Zr", "Zr"], "nearest_dopant_A": 2.1, "nearest_vacancy_A": 3.0}, {"what": "anion vacancy", "bonded_sites": ["Al", "Zr", "Zr"], "nearest_dopant_A": 2.1, "nearest_vacancy_A": 3.0}]}, "tetragonal (P4₂/nmc)": {"search": "PET-MAD relaxed 171 starts, of which 169 kept this phase, and r²SCAN+rVV10 refined 18.", "r²SCAN+rVV10": {"a_b_c_A": [5.155, 5.047, 5.078], "volume_per_cation_site_A3": 33.03, "by_element": {"Al": {"coordination": 4.3, "bond_A": 1.826, "bader_charge_e": 2.58}, "Zr": {"coordination": 6.6, "bond_A": 2.143, "bader_charge_e": 2.69}, "O": {"coordination": 3.1, "bond_A": 2.087, "bader_charge_e": -1.38}}, "rms_shift_from_the_pure_phase_A": 0.41, "share_of_Hf_and_Zr_with_eight_bonds_of_those_that_vacancies_allow": 0.38}, "r²SCAN": {"a_b_c_A": [5.173, 5.059, 5.088]}, "PBEsol": {"a_b_c_A": [5.141, 5.039, 5.069]}, "LDA": {"a_b_c_A": [5.095, 5.001, 5.031]}, "gap_eV": {"r²SCAN+rVV10": 4.26, "r²SCAN": 4.29, "PBEsol": 3.77, "LDA": 3.77, "HSE06": 5.39}, "last_filled_and_first_empty_levels'_shifts_from_the_polar_phase_eV": {"HSE06": [-0.05, -0.03]}, "lowest_sites_found": [{"what": "anion vacancy", "bonded_sites": ["Al", "Al", "Zr", "Zr"], "nearest_dopant_A": 2.1, "nearest_vacancy_A": 3.2}, {"what": "anion vacancy", "bonded_sites": ["Al", "Zr", "Zr", "Zr"], "nearest_dopant_A": 2.1, "nearest_vacancy_A": 3.2}]}, "non-polar orthorhombic (Pbcn)": {"search": "PET-MAD relaxed 387 starts, of which 0 kept this phase, and r²SCAN+rVV10 refined 2.", "not_found": "In r²SCAN+rVV10 it relaxed to a structure nearer to the tetragonal phase. It ended 0.34 Å rms from the pure tetragonal phase, with 3 atoms over 0.7 Å from its sites, and 31% of the way to the polar phase. That end lies at -18.4 meV per formula unit from the polar phase."}}, "r²SCAN+rVV10_structure_of_the_polar_phase": {"cell_A": [[10.485, 0.0, 0.0], [0.0, 10.053, 0.0], [0.0, 0.0, 10.12]], "fractional_positions": {"Al": "0.9966 0.9980 0.0068; 0.2088 0.5013 0.2611; 0.5374 0.4928 0.5115; 0.5090 0.7021 0.7183", "Zr": "0.0187 0.0084 0.4984; 0.9886 0.2371 0.2384; 0.9796 0.2342 0.7535; 0.0218 0.5163 0.9959; 0.0074 0.4940 0.5051; 0.0013 0.7544 0.2479; 0.9858 0.7518 0.7427; 0.2389 0.0159 0.2376; 0.2335 0.0282 0.7661; 0.2610 0.2866 0.0325; 0.2664 0.2501 0.4986; 0.2459 0.5187 0.7389; 0.2690 0.7406 0.0010; 0.2573 0.7208 0.4686; 0.4923 0.9997 0.0188; 0.5090 0.0008 0.5018; 0.4924 0.2664 0.2655; 0.4753 0.2492 0.7561; 0.5286 0.5227 0.9859; 0.4877 0.7342 0.2530; 0.7343 0.0065 0.2447; 0.7131 0.9956 0.7615; 0.7576 0.2456 0.0038; 0.7643 0.2300 0.4968; 0.7378 0.5061 0.2522; 0.7449 0.5057 0.7430; 0.7742 0.7459 0.9974; 0.7615 0.7406 0.4966", "O": "0.1393 0.1467 0.1211; 0.1164 0.1353 0.3722; 0.1319 0.1535 0.6274; 0.0735 0.0827 0.8724; 0.0870 0.3980 0.1625; 0.1778 0.4046 0.4189; 0.0695 0.4094 0.6827; 0.1919 0.4357 0.9195; 0.1536 0.6329 0.1309; 0.0973 0.6221 0.3698; 0.1418 0.6420 0.6175; 0.1193 0.6728 0.8749; 0.0905 0.8938 0.1156; 0.1616 0.8794 0.3728; 0.1052 0.8956 0.6584; 0.3899 0.1369 0.1289; 0.3641 0.1111 0.3784; 0.3789 0.0967 0.6348; 0.3149 0.1673 0.8749; 0.3277 0.3780 0.1955; 0.4368 0.3574 0.4392; 0.3185 0.3502 0.6698; 0.4327 0.3669 0.9244; 0.4096 0.6385 0.0925; 0.3324 0.6161 0.3264; 0.3996 0.6142 0.5951; 0.3810 0.6408 0.8433; 0.3430 0.8722 0.1450; 0.4123 0.8435 0.4212; 0.3374 0.9059 0.8924; 0.6370 0.1391 0.1258; 0.6140 0.1370 0.3778; 0.6305 0.1283 0.6290; 0.5737 0.1270 0.8806; 0.5808 0.4063 0.1577; 0.6761 0.3951 0.4198; 0.5721 0.4041 0.6727; 0.6904 0.4096 0.9150; 0.6508 0.6460 0.1249; 0.5948 0.6206 0.3764; 0.6405 0.6253 0.6140; 0.6234 0.6513 0.8564; 0.5721 0.9036 0.1788; 0.6703 0.8973 0.4185; 0.5431 0.8735 0.6725; 0.6581 0.9001 0.9357; 0.8919 0.1001 0.1073; 0.8665 0.1019 0.3660; 0.8879 0.0989 0.6182; 0.8231 0.1319 0.8554; 0.8272 0.3418 0.1735; 0.9298 0.3359 0.4157; 0.8275 0.3440 0.6602; 0.9438 0.3406 0.9292; 0.9009 0.6134 0.1262; 0.8554 0.6078 0.3772; 0.8901 0.6128 0.6252; 0.8743 0.6118 0.8734; 0.8323 0.8474 0.1729; 0.9290 0.8435 0.4273; 0.8136 0.8438 0.6738; 0.9214 0.8666 0.9118"}}, "notes_on_the_results": {"doubts": ["The cell that is listed as the polar phase is strongly distorted, and lies 33% of the way to the tetragonal phase. The other energies count from it.", "The cell that is listed as tetragonal is so only on average. It has distorted with the cell's own period, and only 38% of the Hf and Zr that could have eight bonds keep them. An undistorted tetragonal phase would lie higher."]}, "run_times": ["one phase's search with PET-MAD, and its r²SCAN+rVV10 relaxations in our DFT code, 6 runs (94 atoms): 1,143 to 3,321 s each on 4 vCPUs (AMD EPYC).", "one phase's search with PET-MAD, and its r²SCAN+rVV10 relaxations in our DFT code, 14 runs (94 atoms): 697 to 3,482 s each on 8 vCPUs (AMD EPYC).", "tighter r²SCAN+rVV10 relaxations of the phases in our DFT code, 11 runs (94 atoms): 91 to 361 s each on 8 vCPUs (Intel Xeon).", "r²SCAN+rVV10 single points in our DFT code, with a search for lower electronic states and Bader charges (94 atoms): 1,814 s on 16 vCPUs (Intel Xeon).", "the phases, bands and saddle relaxed again in r²SCAN, in our DFT code, with steps from PET-MAD (94 atoms): 1,145 s on 8 vCPUs (Intel Xeon).", "tighter r²SCAN relaxations of the phases in our DFT code (94 atoms): 377 s on 8 vCPUs (Intel Xeon).", "r²SCAN single points in our DFT code, with a search for lower electronic states (94 atoms): 272 s on 16 vCPUs (AMD EPYC).", "the phases, bands and saddle relaxed again in PBEsol, in our DFT code, with steps from PET-MAD (94 atoms): 892 s on 8 vCPUs (Intel Xeon).", "tighter PBEsol relaxations of the phases in our DFT code (94 atoms): 351 s on 8 vCPUs (Intel Xeon).", "PBEsol single points in our DFT code, with a search for lower electronic states (94 atoms): 59 s on 16 vCPUs (Intel Xeon).", "the phases, bands and saddle relaxed again in LDA, in our DFT code, with steps from PET-MAD (94 atoms): 1,126 s on 8 vCPUs (Intel Xeon).", "tighter LDA relaxations of the phases in our DFT code (94 atoms): 230 s on 8 vCPUs (Intel Xeon).", "LDA single points in our DFT code, with a search for lower electronic states (94 atoms): 56 s on 16 vCPUs (Intel Xeon).", "HSE06 single points in our DFT code, with a search for lower electronic states (94 atoms): 1,790 s on 16 vCPUs (Intel Xeon 6975P-C)."]}